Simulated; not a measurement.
{"film": "amorphous In–Ga–Zn oxide (In:Ga:Zn = 3:2:1)", "defect": "one added H", "series": "Added H atoms in amorphous In–Ga–Zn oxide (In:Ga:Zn = 3:2:1), from site to site", "method": "Plane-wave PAW DFT in our DFT code, at the one k-point (¼, ¼, ¼) and at the film's own fixed lattice. r²SCAN found the structures, with the middle of a smooth cutoff at 330 eV in the searches and then at 540 eV. HSE06, DD-PBE0 and HISS are single points at those structures, at 510 eV. DD-PBE0 has 1/ε∞ = 0.267 of exact exchange, by the film's calculated ε∞, and HISS is a double range-separated hybrid. An even number of electrons was relaxed without spin, and then tested for a lower magnetic state in r²SCAN, but in the hybrids only at saddles with a narrow gap. \"HSE06, relaxed\" is no single point, but has each structure converged again in HSE06. At each charge DFT relaxed starting structures about the site, and for a full shell that stayed there a learned potential proposed more. The lowest form at the site was taken, which needn't be the lowest in the cell. Where hops were searched, it then settled, step by step, into any lower minimum that it reaches with its electrons kept, either over less than 0.2 eV or, if that minimum is no hop away, by a way no higher than its lowest hop. Values are for the settled form unless they say otherwise. H was searched throughout one sphere, of radius 3.5 Å about an O, so its forms lie at different places. At +1 it's a hydroxyl. At −1 it was searched as H⁻ on metal, and separately as a hydroxyl beside two electrons that metals trap within 4.2 Å of the H, and a level takes the lower of those in each method unless it says otherwise. That second search mostly began by drawing two metals together as the O between them made way. It had no learned potential, hops or settling, so how fast its form arises is unknown, and charge 0 wasn't started from it. A formation energy has the Fermi level at the conduction edge, counts O from ½O₂ and H from ½H₂ at rest, and has Kumagai and Oba's correction for a charge's images. A level (q/q′) is the Fermi level at which those charges tie. Levels are counted from the same method's conduction edge in the perfect cell, with its atoms at rest, so a negative one is in the gap and a positive one in the band. That edge is at Γ, from a 2×2×2 mesh. Electrons that spread over more than a quarter of the atoms are the band's, and give no value. Atoms' shares and charges, lengths and harmonic wavenumbers are r²SCAN's. A free energy adds the ideal gas and three modes for each atom that comes or goes, and no other change in the film's vibrations or edges. To see whether the glass itself had relaxed, each full shell's form was undone, with any missing O put back in the best of up to 25 holes. A form one hop away wasn't, and may include such a gain. It's the end of one of the lowest few hops, and others may end lower. In, Ga and Zn count as bonded to O within 2.65, 2.35 and 2.5 Å, and to H within 2.45, 2.2 and 2.25. A bond to O is broken or made if it passes that by 0.15 Å on both sides. Coordinates are in Å from the O, the vacant site, the H or the middle of two H.", "film's_making": "The film is modelled by 8 cubic, periodic and stoichiometric cells of 174 atoms, with no surface and no hydrogen of their own. A learned potential cooled each from a melt, at 10 K/ps from 1,900 to 700 K, at no pressure. r²SCAN relaxed the cells to zero pressure, though a cube keeps a shear stress of about 1 GPa, and aged them: it put a vacancy (neutral, and +2) or a proton at each O, or a hydride beside each metal atom, relaxed, undid that and relaxed again, and kept any form that was over 0.04 eV lower with no O–O or metal–metal bond. A wider search can still find lower ones. A sputtered or ALD film isn't made so, and its structure may differ.", "known_errors": "At 34 sites r²SCAN's search was repeated with twice the effort and another seed. Of their 60 forms, 49 kept their energy within 0.05 eV. Seven came out lower, by up to 0.4 eV (about 30% of r²SCAN's gap), and four higher, by up to 0.75. Forms in five compositions were relaxed again in cells eight times as large, in r²SCAN at the lower cutoff and with no new search. Some bare vacancies then gave their electrons to the band, and fell by 0.4 to 1.5 eV (30% of r²SCAN's gap or more), so the small cell can hold forms that a film wouldn't. They were all three neutral ones whose filled level lay within 0.3 eV of the conduction edge, three of 13 from there to 0.7, and seven of nine at +1 within 0.6, but none of 13 deeper forms. With electrons kept at the defect, 39 levels moved by 0.05 eV (root mean square; 4% of that gap), and 81 formation energies by 0.06, but 20 others, in which more than five atoms move over 0.5 Å, by 0.18 (15%). At the same structures, 16 r²SCAN levels differed in VASP by 0.04 eV, and 40 formation energies by 0.07 (root mean squares; 3 and 5% of the gap). From each method's conduction edge, 29 levels lay on average 0.57 eV higher in r²SCAN than in the RPA with G₀W₀'s edge, and 0.40 higher in HSE06 (19 and 14% of G₀W₀'s gap). DD-PBE0's and HISS's differed from the RPA's by 2 and 5% of it (root mean squares), though their gaps are 17% wider. Those tests were made before the hydroxyl was searched at −1. With about twice the starts its energy stayed within 0.05 eV at 17 of 24 sites, fell at six, by up to 0.3 eV (about 25% of r²SCAN's gap), and rose at one, by 0.4. A site then also starts from the whole cell's other minima, which lowered about one in eight, by a median of 0.3 eV and up to 1.2. Others may be missed by as much. In cells eight times as large, 20 forms with two electrons trapped beside one H were relaxed again too. Five of the nine whose filled level lay over r²SCAN's conduction edge or within 0.3 eV of it gave them to the band, but none of 11 deeper ones. With their electrons kept, their levels moved by 0.05 eV (root mean square; 3% of r²SCAN's gap). With the hydroxyl, 13 r²SCAN levels differed in VASP by 0.02 eV (2% of the gap), and 11 lay on average 0.57 eV over the RPA's, HSE06's 0.36 over, DD-PBE0's 0.04 under and HISS's 0.06 over (19, 12, 1 and 2% of G₀W₀'s gap). The correction for images puts its whole charge at the H, which by a model of two point charges lowers its level by about 0.02 eV.", "lab_check": "We found no measured thermodynamic level or formation energy of this defect in an amorphous film, so those and their trends with composition are unchecked. r²SCAN and HSE06 make H a shallow donor in crystalline ZnO, In₂O₃ and β-Ga₂O₃, as H or muonium is observed to be, while DD-PBE0 and HISS put its (+1/−1) level 0.3 eV under β-Ga₂O₃'s conduction edge. In dense amorphous InGaZnO₄ each method makes the lowest H⁺ stabler than the lowest H⁻ up to the conduction edge, in all eight cells, and in HSE06 no neutral atom was stable at any of 58 sites, as measured carriers and muons imply. A hydroxyl beside two trapped electrons, which was searched after that check, is stabler than the cell's lowest H⁺ at the edge in one of them in DD-PBE0 and HISS, and in none in r²SCAN or HSE06. With no bar set, H⁻'s filled level there (at the 50 or so sites where it stood out from the valence band) was on average 27% shallower in HSE06 than a measured state that grows with H but may be OH's, and 3 to 6% deeper in HISS and DD-PBE0. Five of hydrogen's harmonic wavenumbers in crystalline ZnO and In₂O₃ were 5.3% from measured ones in r²SCAN (root mean square, with the stretches' anharmonicity taken out), which just misses our bar of 5%. HSE06's gap of amorphous InGaZnO₄ is 21% under measured ones, and DD-PBE0's and HISS's are 8 to 9% over.", "cell": {"atoms": "In36 Ga24 Zn12 O102", "side_Å": 12.99, "film's_density_g/cm³": 6.15}, "site": "cell 3, site 118, an O that was chosen at random, apart from its cell's others", "cell's_gap_eV": {"r²SCAN": 1.45, "HSE06": 2.5, "DD-PBE0": 3.36, "HISS": 3.44, "HSE06, relaxed": 2.59}, "calculated_static_permittivity_in_the_correction": 14.0, "charges": [{"charge": "+1", "starting_structures": "61, of which 21 went to another place or bonding", "hydrogen_is": "a hydroxyl", "hydrogen": [{"nearest_O_Å": 0.987, "next_O_Å": 1.75, "between_those_O_Å": 2.73, "nearest_O's_metals": "Ga at 1.93 Å (5 O), In at 2.23 Å (6 O)", "Bader_charge_e": 0.61}], "from_the_chosen_site_Å": 2.94, "film's_change": {"furthest_move": "In by 1.46 Å", "move_over_0.5_Å": "1 In, 1 Zn and 1 O", "bonds_broken": "2 In–O and 1 Zn–O", "bonds_made": "2 In–O and 2 Zn–O"}, "atoms_within_3.5_Å_xyz": "H 0.00 0.00 0.00; O 0.22 0.54 0.79; O -0.10 -0.82 -1.55; Ga -0.97 -0.09 2.17; In 2.45 0.55 0.79; Ga -0.01 0.67 -2.64; O -1.18 -1.90 1.76; Ga 1.67 -1.95 -1.65; O -1.40 1.77 -2.06; O 2.84 -0.47 -1.12; O -2.77 0.03 1.37; Ga -1.59 -1.94 -1.91; O 0.87 -3.23 -0.54; O 2.43 -1.59 1.78; In -3.19 1.12 -0.44", "H's_wavenumbers_cm⁻¹": [3291, 1186, 827], "formation_energy_eV": {"r²SCAN": -1.32, "HSE06": -1.24, "DD-PBE0": -0.88, "HISS": -0.92, "HSE06, relaxed": -1.2}, "of_which_the_images'_correction_in_r²SCAN_eV": 0.1, "to_add_for_a_free_energy_eV": {"for its H, against 0.05 bar of H₂": {"100 °C": 0.45}}}, {"charge": "0", "searched_without": "any start from the hydroxyl beside trapped electrons, which with one electron may be a form too, and the lowest", "starting_structures": "2, of which 2 gave electrons to the conduction band", "no_form": "r²SCAN found none here, and the hybrids weren't tried."}, {"charge": "−1", "searched_as": "H⁻ on metal", "starting_structures": "45, of which 7 went to another place or bonding and 10 gave electrons to the conduction band", "hydrogen_is": "H on metal", "hydrogen": [{"nearest_O_Å": 2.295, "its_metals": "In at 1.79 Å (5 O), Ga at 1.91 Å (4 O)", "Bader_charge_e": -0.44}], "from_the_chosen_site_Å": 2.22, "film's_change": {"furthest_move": "O by 1.11 Å", "move_over_0.5_Å": "1 O", "bonds_broken": "1 In–O", "bonds_made": "1 In–O"}, "atoms_within_3.5_Å_xyz": "H 0.00 0.00 0.00; In -1.11 1.11 0.85; Ga -0.71 -0.88 -1.54; Ga 1.60 1.28 -1.02; O 0.97 -0.10 -2.08; O -0.52 -0.48 2.28; O 2.25 0.80 0.61; O -2.24 0.09 -1.05; In 1.68 -0.92 1.79; O 0.10 2.42 -1.05; O -0.81 -2.48 -0.58; O 2.06 -2.05 -0.15; O -0.48 3.01 1.59", "H's_wavenumbers_cm⁻¹": [1588, 1017, 816], "highest_filled_Kohn–Sham_level_with_over_8%_on_H,_where_near_or_over_the_valence_edge_eV": {"r²SCAN": -1.22, "HSE06": -2.1, "DD-PBE0": -2.93, "HISS": -2.93, "HSE06, relaxed": -2.23}, "formation_energy_eV": {"r²SCAN": 1.43, "HSE06": 1.26, "DD-PBE0": 0.89, "HISS": 0.92, "HSE06, relaxed": 1.2}, "of_which_the_images'_correction_in_r²SCAN_eV": 0.1, "to_add_for_a_free_energy_eV": {"for its H, against 0.05 bar of H₂": {"100 °C": 0.33, "250 °C": 0.45}}}, {"charge": "−1", "searched_as": "a hydroxyl beside two trapped electrons", "starting_structures": "96, of which 58 gave electrons to the conduction band and 11 went to another place or bonding", "hydrogen_is": "a hydroxyl", "hydrogen": [{"nearest_O_Å": 0.979, "next_O_Å": 1.95, "between_those_O_Å": 2.92, "nearest_O's_metals": "Ga at 1.82 Å (4 O), In at 2.20 Å (4 O)", "Bader_charge_e": 0.62}], "trapped_electrons": {"of_the_highest_filled_level": "In with 4 O has 20% (and gains 0.59 e), In with 4 O has 18% (and gains 0.49 e)", "closest_of_those_metals": "In–In at 2.79 Å, against 3.31 in the perfect film"}, "from_the_chosen_site_Å": 3.06, "film's_change": {"furthest_move": "O by 1.57 Å", "move_over_0.5_Å": "7 O, 1 In, 1 Zn and 2 Ga", "bonds_broken": "6 In–O, 1 Ga–O and 1 Zn–O", "bonds_made": "3 In–O, 1 Ga–O and 1 Zn–O"}, "atoms_within_3.5_Å_xyz": "H 0.00 0.00 0.00; O 0.62 0.19 0.74; O -0.94 -0.31 -1.68; Ga 0.29 1.62 1.81; O -0.50 -2.11 1.73; O -0.19 2.52 -1.15; In 1.46 -1.48 1.90; In -2.86 -0.55 -0.76; O -2.74 -0.07 1.27; O 2.76 -0.47 -1.17; In -0.15 1.34 -2.87; Ga -0.70 -2.01 -2.38; O 0.29 -3.01 -1.11; O -1.40 2.18 2.15; O 1.50 2.82 1.21; Ga -2.12 -1.41 2.30", "H's_wavenumbers_cm⁻¹": [3456, 971, 625], "trapped_electrons'_Kohn–Sham_level_eV": {"r²SCAN": -0.2, "HSE06": -0.73, "DD-PBE0": -1.5, "HISS": -1.21, "HSE06, relaxed": -0.89}, "formation_energy_eV": {"r²SCAN": 0.87, "HSE06": 0.53, "DD-PBE0": 0.16, "HISS": 0.19, "HSE06, relaxed": 0.48}, "of_which_the_images'_correction_in_r²SCAN_eV": 0.07, "relaxed_at_+1,_in_r²SCAN_at_the_lower_cutoff": {"over_the_form_given_at_+1_eV": 0.95, "film's_furthest_atom_from_its_first_place_Å": 1.85}}], "level_(+1/−1)_from_the_conduction_edge_eV": {"r²SCAN": 1.1, "HSE06": 0.88, "DD-PBE0": 0.52, "HISS": 0.55, "HSE06, relaxed": 0.84}, "that_level_with_each_form_at_−1_eV": {"searched as H⁻ on metal": {"r²SCAN": 1.38, "HSE06": 1.25, "DD-PBE0": 0.89, "HISS": 0.92, "HSE06, relaxed": 1.2}, "searched as a hydroxyl beside two trapped electrons": {"r²SCAN": 1.1, "HSE06": 0.88, "DD-PBE0": 0.52, "HISS": 0.55, "HSE06, relaxed": 0.84}}, "stable_charge_at_the_conduction_edge,_before_any_hop": {"r²SCAN": "+1", "HSE06": "+1", "DD-PBE0": "+1", "HISS": "+1", "HSE06, relaxed": "+1"}, "those_methods_agree_on_it": true, "notes": ["At charge +1, the film doesn't go back once the defect is undone, but in r²SCAN stays 0.23 eV over where it began.", "In the first form at −1, the film doesn't go back once the defect is undone, but in r²SCAN stays 0.11 eV over where it began.", "In the second form at −1, in r²SCAN, the highest filled level lies over the conduction edge or within 0.3 eV of it, so in a larger cell the band may take its electrons.", "In the second form at −1, the film doesn't go back once the defect is undone, but in r²SCAN stays 0.44 eV over where it began."], "note_on_the_runs": "A run of rough relaxations has up to four, with the time of all and the steps of the longest.", "run_times": ["rough r²SCAN relaxations of a search, in our DFT code, 34 runs (174 to 175 atoms): 44 to 603 s each on 8 vCPUs (AMD EPYC).", "relaxations with a learned potential, and not DFT, 2 runs (175 atoms): 8 s each on one shared H100.", "r²SCAN relaxation and single point, in our DFT code, 7 runs (174 to 175 atoms): 190 to 641 s each on 8 vCPUs (AMD EPYC, Intel Xeon).", "single points in HSE06, DD-PBE0, HISS, with the search for lower states, in our DFT code, 2 runs (175 atoms): 728 to 845 s each on 16 vCPUs (AMD EPYC).", "HSE06 relaxation and single point, in our DFT code, 2 runs (175 atoms): 603 to 1,123 s each on 16 vCPUs (AMD EPYC, Intel Xeon).", "r²SCAN force constants by finite differences, in our DFT code, 3 runs (175 atoms): 167 to 1,254 s each on 8 vCPUs (AMD EPYC, Intel Xeon).", "the molecule H₂ in each method, in our DFT code (2 atoms): 179 s on 8 vCPUs (AMD EPYC).", "rough r²SCAN relaxations of a search, in our DFT code, 26 runs (174 to 175 atoms): 134 to 2,576 s each on 4 vCPUs (AMD EPYC, Intel Xeon).", "single points in HSE06, DD-PBE0, HISS, with the search for lower states, in our DFT code (175 atoms): 44 s on one H100.", "HSE06 relaxation and single point, in our DFT code (175 atoms): 25 s on one H100.", "single points in HSE06, DD-PBE0, HISS, with the search for lower states, in our DFT code (174 atoms): 47 s on one H200.", "HSE06 relaxation and single point, in our DFT code (174 atoms): 20 s on one H200.", "single points in r²SCAN, HSE06, DD-PBE0, HISS, with the search for lower states, in our DFT code (174 atoms): 126 s on one H200.", "single points in HSE06, with the search for lower states, in our DFT code (174 atoms): 36 s on one H200."]}